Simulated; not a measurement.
{"formula": "Ba3CeMn2O9", "space_group": "P-3m1", "property": "band gap", "method": {"name": "HSE06, without phonons or spin–orbit coupling", "program": "dft", "known_error": "In our tests on 44 magnetic insulators of 3d metals, HSE06 missed the measured gap, mostly an edge of absorption, by 0.7 eV on average, and was usually too wide."}, "notes": ["Excitations within a partly filled d shell can absorb light far below this gap.", "The remaining notes are on the crystal's structure and ground state.", "r²SCAN+U can choose the wrong magnetic order, or give one to a crystal that really has none."], "caution": "The crystal's structure or ground state is in some doubt; see the notes after the results.", "values": {"band_gap_eV": 2.98, "gap_type": "direct", "valence_top_at": "A", "conduction_bottom_at": "A", "least_direct_gap_eV": 2.98, "sizes_of_the_largest_moments_within_atomic_spheres_μB": {"Mn": 2.65}}, "structure": {"cell": {"a": 5.733, "c": 7.106}, "sites": [["Ba", "1a", 0, 0, 0], ["Ba", "2d", "1/3", "2/3", 0.3122], ["Ce", "1b", 0, 0, 0.5], ["Mn", "2d", "1/3", "2/3", 0.8425], ["O", "3e", 0.5, 0, 0], ["O", "6i", 0.1791, 0.8209, 0.6855]], "relaxed_in": "r²SCAN+U (U = 1 eV on Ce and 1.7 eV on Mn)", "starting_structure": "a calculated one from the Alexandria database"}, "ground_state": {"method": "r²SCAN+U", "program": "dft", "energy_above_hull_meV_per_atom": 67, "band_gap_eV": 1.83, "magnetic_order": "antiferromagnetic"}, "notes_on_the_results": {"notes": ["The remaining notes are on the crystal's structure and ground state.", "Another structure of this formula, one built by analogy with a form of Ba₃ErMn₂O₉, in space group P6_3/mmc, lies 66 meV per atom below the crystal."]}, "run_times": {"this_property": ["HSE06 single point with band energies (15 atoms, 36 k-points, bands at 3 k-points, spin-polarised): 2.0 min on 16 vCPUs (Intel Xeon)."]}}